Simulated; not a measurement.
{"formula": "HfSnTe4", "space_group": "Cmc2_1", "property": "one free layer's structure and bands, and the energy to peel it off the crystal", "method": {"name": "r²SCAN+rVV10, with HSE06 for the gap that is marked so", "program": "dft", "known_error": "In our tests its exfoliation energies lay within the wide scatter of measurements for three crystals and 35% under the one measurement for a fourth, the gaps of 11 monolayers were on average a fifth narrower than tunnelling spectra give on a substrate (which itself narrows them), and the ionisation energies of three dichalcogenides were within 0.15 eV of the usual values on a substrate, so that with the narrow gaps their affinities came out 0.4 to 0.6 eV too large, while wide-gap BN's ionisation energy was 1.5 eV too small. Those tests were all without HSE06."}, "notes": ["X lies along the layer's a, and Y along its b.", "The layer's other figures leave out spin–orbit coupling.", "The shortest contact between the crystal's layers is Te–Te.", "The layer was relaxed with about 14 Å of vacuum between its images, keeping its symmetry, and wasn't tested for distortions or unstable vibrations. Its cell is converged to about 0.3% by its stress, with any steps made between relaxations in fixed cells.", "The space group and the ground state are the bulk crystal's, as are the sizes of the errors in the later notes, though their warnings about the method hold for the layer too.", "The remaining notes are on the crystal's structure and ground state.", "The ground state's two gaps alone don't show whether spin–orbit coupling has inverted the bands."], "caution": "Some of these results are doubtful; see the notes after them.", "structure": {"free_layer": {"layer_group_in_its_standard_setting": "pm2_1n", "cell": {"a": 4.044, "b": 11.42, "gamma": 90.0}, "columns": ["element", "x", "y", "height_Å"], "atoms": [["Hf", 0.5, 0.5143, -1.641], ["Hf", 0.0, 0.0143, 1.641], ["Sn", 0.0, 0.2016, -0.446], ["Sn", 0.5, 0.7016, 0.446], ["Te", 0.0, 0.4862, -3.771], ["Te", 0.0, 0.6964, -2.464], ["Te", 0.5, 0.2496, -2.347], ["Te", 0.5, 0.9431, -0.358], ["Te", 0.0, 0.4431, 0.358], ["Te", 0.0, 0.7496, 2.347], ["Te", 0.5, 0.1964, 2.464], ["Te", 0.5, 0.9862, 3.771]], "relaxed_in": "r²SCAN+rVV10"}, "bulk_crystal": {"cell": {"a": 4.059, "b": 16.396, "c": 11.436}, "sites": [["Hf", "4a", 0, 0.1497, 0], ["Sn", "4a", 0, 0.2758, 0.1882], ["Te", "4a", 0, 0.1096, 0.7384], ["Te", "4a", 0, 0.2274, 0.4307], ["Te", "4a", 0, 0.3991, 0.6821], ["Te", "4a", 0, 0.4816, 0.4741]], "relaxed_in": "r²SCAN+rVV10", "starting_structure": "a calculated one from the Alexandria database"}}, "values": {"exfoliation_energy_meV_per_Å2": 21.4, "exfoliation_energy_meV_per_atom": 83, "layer_band_gap_eV": 0.91, "layer_gap_is_direct": null, "layer_least_direct_gap_eV": 0.98, "layer_least_direct_gap_at": "Γ", "layer_band_gap_hse06_eV": 1.21, "layer_band_gap_with_spin_orbit_eV": 0.77, "layer_ionisation_energy_eV": 4.83, "layer_electron_affinity_eV": 3.92, "layer_magnetic_order": "none", "layer_thickness_between_outermost_nuclei_Å": 7.54, "layer_strain_when_freed_percent": {"least": -0.4, "greatest": -0.1}, "layer_spacing_in_the_crystal_Å": 8.2, "shortest_contact_between_layers_Å": 3.87}, "ground_state": {"method": "r²SCAN+rVV10", "program": "dft", "energy_above_hull_meV_per_atom": 22, "magnetic_order": "none"}, "notes_on_the_results": {"notes": ["The layer's gap comes out indirect, with its valence top at a point 0.1 of the way from Γ to X and its conduction bottom at a point 0.7 of the way from Γ to X, but by under 0.1 eV, too little for the method to settle.", "In HSE06, by the DFT code, at the same positions and without spin–orbit coupling, the layer's gap is 1.21 eV, direct or nearly so. The crystal's gap in HSE06 is 0.62 eV.", "In the DFT code's r²SCAN+rVV10, the layer's gap is 0.77 eV with spin–orbit coupling and 0.91 eV without.", "The remaining notes are on the crystal's structure and ground state.", "In r²SCAN+rVV10, a gap as narrow as this crystal's is often half the real one, or less."]}, "run_times": {"this_property": ["r²SCAN+rVV10 single point, 8 runs (12 atoms): from 24 s (12 k-points, cell with vacuum) to 42 s (120 k-points) on 4 vCPUs (AMD EPYC), summing to 4.7 min.", "r²SCAN+rVV10 single point, 2 runs (12 atoms, 120 k-points): 18 to 22 s each on 16 vCPUs (AMD EPYC).", "r²SCAN+rVV10 relaxation in a fixed cell, 4 runs (12 atoms, 24 k-points, cell with vacuum): from 19 s (5 steps) to 24 s (6 steps) on 16 vCPUs (AMD EPYC), summing to 84 s.", "r²SCAN+rVV10 single point with band energies, 6 runs (12 atoms, 24 k-points, cell with vacuum): from 19 s (bands at 17 k-points) to 34 s (bands at 49 k-points) on 16 vCPUs (AMD EPYC), summing to 2.6 min.", "HSE06 single point with band energies, 2 runs (12 atoms): 39 s (6 k-points, bands at 5 k-points, cell with vacuum) and 44 s (60 k-points, bands at 3 k-points) on 32 vCPUs (AMD EPYC).", "r²SCAN+rVV10+SOC single point with band energies, 2 runs (12 atoms, 12 k-points, cell with vacuum): 52 s (bands at 16 k-points) and 68 s (with a search for the band edges over many further k-points) on 16 vCPUs (AMD EPYC).", "Together these used 2.8 vCPU-hours."]}}